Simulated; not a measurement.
{"formula": "MnTe", "space_group": "Fm-3m", "property": "band gap and magnetic moments under pressure", "method": {"name": "r²SCAN+rVV10, from cells of slightly less and more volume with the shape and atoms relaxed, at 0 K", "program": "dft", "known_error": "In our tests of r²SCAN on nine mostly stiff crystals without moments, the gap's dE/d ln V was on average 1.0 eV from the measured one and its dE/dP 7 meV per GPa, though a soft crystal's error per GPa can be many times that, and those tests say nothing of a magnet's slopes."}, "notes": ["The slopes leave out spin–orbit coupling, which can change them.", "The remaining notes are on the crystal's structure and ground state.", "A real form can lie above another if it is made at high pressure or temperature. DFT can also misrank two forms, as r²SCAN puts rutile above anatase, and hcp Co above bcc.", "Without a U, the gap in r²SCAN+rVV10 of a compound with moments on an open d shell can be several times too narrow.", "With spin–orbit coupling a gap in r²SCAN+rVV10 is usually too narrow, so it needn't be nearer the real one than the gap without.", "r²SCAN+rVV10 can choose the wrong magnetic order, or give one to a crystal that really has none."], "caution": "Some of these results are doubtful; see the notes after them.", "structure": {"cell": {"a": 5.793}, "sites": [["Mn", "4a", 0, 0, 0], ["Te", "4b", 0.5, 0.5, 0.5]], "relaxed_in": "r²SCAN+rVV10", "starting_structure": "a calculated one from the Materials Project"}, "values": {"gap_slope_with_pressure_meV_per_GPa": -18.9, "gap_slope_with_log_volume_eV": 1.1, "least_direct_gap_slope_with_log_volume_eV": null, "log_moment_slope_with_log_volume": 0.23, "hydrostatic_bulk_modulus_GPa": 58.1}, "measured": ["Measured on MnTe (P63/mmc): bulk modulus 54 GPa."], "ground_state": {"method": "r²SCAN+rVV10", "program": "dft", "energy_above_hull_meV_per_atom": 57, "band_gap_eV": 0.56, "band_gap_with_spin_orbit_eV": 0.4, "magnetic_order": "antiferromagnetic"}, "notes_on_the_results": {"notes": ["With 2% less and more volume (steps of 0.02 in ln V), and the shape and atoms relaxed, in the same magnetic order, the pressure changes by +1.21 and −1.12 GPa, which is a bulk modulus of 58.1 GPa.", "The r²SCAN+rVV10 gap changes by −25 meV when squeezed and by +19 meV when stretched, so dE/d ln V is 1.10 eV and dE/dP is −18.9 meV per GPa.", "The least direct gap changes by −37 meV when squeezed and by −11 meV when stretched. Those make no single slope. The squeezed side alone gives a dE/d ln V of 1.86 eV and the stretched side −0.57, and neither counts as a result.", "The integral of the spin density's size, which is 2.30 μB per atom, changes by −0.47% when squeezed and by +0.45% when stretched, so d ln m/d ln V is 0.23.", "The remaining notes are on the crystal's structure and ground state.", "The crystal lies 57 meV per atom above another structure of this formula, one from our own calculations in space group P4/nmm.", "Another structure of this formula, a measured one (COD 1537607) in space group P6_3/mmc, lies 45 meV per atom below the crystal."]}, "run_times": {"this_property": ["r²SCAN+rVV10 relaxation in a fixed cell, 5 runs (4 atoms, 500 k-points, spin-polarised, 1 step): 5 to 6 s each on 16 vCPUs (AMD EPYC), summing to 28 s.", "r²SCAN+rVV10 single point with band energies, 3 runs (4 atoms, 500 k-points, bands at 40 k-points, spin-polarised): 11 to 12 s each on 4 vCPUs (AMD EPYC), summing to 35 s.", "Together these used 9.8 vCPU-minutes."]}}